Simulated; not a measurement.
{"formula": "Y3AsTe2", "space_group": "Immm", "property": "plasma frequency and Fermi velocity", "method": {"name": "r²SCAN+rVV10", "program": "The DFT code and BoltzTraP2 26.3.1", "known_error": "In our tests on 28 metals, its plasma frequencies missed the measured ones by 13% in the median and were mostly too high, most of all in the magnets Fe and FeSn, at 1.7 and 2.6 times the measured."}, "notes": ["BoltzTraP2 interpolated the bands from 1513 irreducible k-points. The sums over the Fermi surface are at 300 K, without spin–orbit coupling. The plasma frequency is Drude's, unscreened. All electrons are taken to have one mean free path λ, which isn't calculated. Correlations that make electrons heavier are left out."], "values": {"plasma_frequency_eV": 4.19, "rms_fermi_velocity_1e5_m_per_s": 6.73, "resistivity_times_mean_free_path_1e-16_ohm_m2": 19.5, "lowest_plasma_frequency_eV": 2.86, "highest_plasma_frequency_eV": 4.98, "resistivity_times_mean_free_path_along_best_axis_1e-16_ohm_m2": 14.9, "resistivity_times_mean_free_path_along_worst_axis_1e-16_ohm_m2": 37.2}, "structure": {"cell": {"a": 4.216, "b": 6.003, "c": 13.025}, "sites": [["Y", "2a", 0, 0, 0], ["Y", "4i", 0, 0, 0.3558], ["As", "2d", 0.5, 0, 0.5], ["Te", "4j", 0.5, 0, 0.174]], "relaxed_in": "r²SCAN+rVV10", "starting_structure": "a calculated one from the Alexandria database"}, "ground_state": {"method": "r²SCAN+rVV10", "program": "dft", "energy_above_hull_meV_per_atom": 30, "magnetic_order": "none"}, "notes_on_the_results": {"notes": ["The plasma frequency is 4.98 eV along b, 4.43 along a and 2.86 along c, with a root mean square of 4.19. On their own k-mesh, these sums have 0.41 states per eV and atom at the Fermi level.", "The resistivity times λ is 14.9 × 10⁻¹⁶ Ω m² along b, 16.8 along a and 37.2 along c, with a harmonic mean of 19.5.", "The remaining notes are on the crystal's structure and ground state.", "Another structure of this formula, one from Alexandria in space group C2/m, lies 17 meV per atom below the crystal."]}, "run_times": {"this_property": ["r²SCAN+rVV10 single point with band energies, 7 runs (6 atoms, 320 k-points): from 6 s (bands at 93 k-points) to 25 s (bands at 1,513 k-points) on 16 vCPUs, summing to 66 s.", "BoltzTraP2, band interpolation and Boltzmann transport, 4 runs (6 atoms, 4 bands): from 4 s (93 irreducible k-points) to 12 s (1,513 irreducible k-points) on 4 vCPUs (Intel Xeon), summing to 25 s.", "Together these used 19 vCPU-minutes."]}}